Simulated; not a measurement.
{"material": "amorphous Sb₄₀As₂₆Se₃₄", "nominal_atomic_percent": {"As": 26.0, "Sb": 40.0, "Se": 34.0}, "how_its_cells_were_made": "A learned potential (a NEP) cooled 6 melts of about 100 atoms (starting temperature 1200 K) at 0.7 K/ps, under 0.3 GPa, and another, PET-MAD, annealed them. VASP, in r²SCAN+rVV10 without spin, then relaxed each glass's atoms and volume at 0 K. The melts were cooled under a load, which was chosen to bring six trial glasses near their measured densities. So fast a quench leaves more disorder than a real glass has, and the composition may really crystallise or unmix.", "cell": "Number 4 of 6. One cell's values scatter about the glass's.", "atoms_in_the_cell": {"As": 26, "Sb": 40, "Se": 34}, "structure": {"method": "A learned potential's quench, last relaxed in r²SCAN+rVV10 by our DFT code.", "cubic_cell_side_angstrom": 14.189, "positions_angstrom": {"As": [[3.42, 9.82, 12.77], [5.62, 11.95, 0.84], [4.48, 3.22, 2.91], [3.56, 12.17, 13.6], [2.49, 4.25, 13.9], [13.04, 8.5, 9.02], [4.7, 3.38, 0.49], [13.77, 4.59, 11.47], [13.45, 9.94, 7.01], [2.97, 3.61, 11.6], [5.25, 9.72, 2.0], [11.0, 9.12, 12.97], [11.3, 11.09, 6.38], [0.71, 6.85, 5.18], [4.33, 1.04, 14.1], [12.82, 8.0, 5.63], [4.66, 13.35, 2.67], [2.02, 7.57, 7.1], [9.27, 1.96, 10.99], [6.42, 0.11, 6.07], [6.72, 4.78, 3.18], [7.74, 0.67, 9.55], [10.65, 0.55, 12.44], [5.24, 12.58, 11.78], [2.86, 1.24, 12.11], [5.53, 10.06, 11.5]], "Sb": [[8.86, 0.68, 7.05], [6.61, 0.93, 12.67], [5.01, 11.24, 4.22], [7.49, 11.85, 5.62], [11.09, 2.97, 9.27], [1.99, 4.42, 3.16], [1.79, 0.91, 1.98], [3.03, 3.99, 8.43], [5.78, 6.78, 11.47], [7.75, 7.25, 3.9], [9.32, 3.47, 6.31], [11.46, 6.81, 7.6], [13.63, 7.78, 1.7], [0.68, 2.05, 6.13], [0.83, 12.56, 4.89], [10.73, 13.84, 3.92], [10.85, 2.52, 0.11], [0.89, 5.8, 8.89], [0.53, 0.94, 13.5], [7.49, 8.28, 7.95], [9.62, 4.48, 2.33], [12.02, 6.61, 13.86], [11.18, 10.05, 10.33], [8.31, 9.39, 12.7], [1.8, 8.83, 3.69], [5.71, 3.79, 11.61], [4.36, 10.32, 9.07], [6.34, 2.89, 8.91], [4.21, 6.35, 6.01], [1.22, 12.5, 10.96], [8.77, 13.34, 13.72], [12.45, 13.7, 8.85], [8.84, 4.29, 12.89], [2.73, 10.55, 5.86], [11.34, 8.4, 3.38], [13.98, 2.58, 3.15], [3.02, 6.85, 14.03], [13.54, 3.54, 14.12], [6.84, 0.67, 3.42], [13.33, 11.98, 0.25]], "Se": [[13.12, 1.62, 10.23], [9.88, 9.14, 6.44], [8.69, 11.79, 11.63], [12.01, 11.12, 4.07], [7.64, 2.65, 0.45], [4.07, 13.0, 9.73], [6.93, 10.86, 8.32], [1.85, 9.97, 10.91], [11.74, 5.63, 3.44], [9.6, 2.11, 3.89], [5.59, 6.84, 0.03], [6.95, 4.46, 5.55], [11.48, 5.08, 10.77], [9.0, 8.08, 10.56], [9.04, 6.34, 0.45], [7.6, 9.27, 2.21], [3.18, 7.0, 11.42], [2.49, 0.27, 5.33], [1.28, 12.47, 2.29], [10.97, 10.83, 0.44], [0.64, 12.72, 8.45], [13.3, 4.73, 7.35], [8.28, 4.59, 8.71], [2.03, 1.73, 8.56], [5.11, 7.5, 8.77], [8.39, 12.73, 3.05], [2.98, 3.9, 5.67], [12.82, 12.01, 11.5], [6.15, 8.46, 5.58], [12.62, 0.62, 6.45], [14.13, 6.83, 12.24], [11.83, 14.17, 1.63], [3.81, 7.22, 3.48], [0.38, 9.66, 0.12]]}}, "density": {"method": "The volume that VASP's r²SCAN+rVV10 gave after the learned potential's quench.", "known_error": "It was about 4% under the measured density in 32 chalcogenide glasses and films.", "g_per_cm3": 5.52}, "thermal_conductivity": {"method": "Calculated by the harmonic theory of Allen and Feldman, in r²SCAN+rVV10 without spin, by our plane-wave PAW DFT code. That relaxed the cell's atoms again at its volume, to 0.003 eV/Å, and found its force constants by perturbation theory, at 300 eV and Γ. They were interpolated to 4×4×4 wavevectors. The long-ranged forces of the Born charges are left out in this cell, where the filled and empty levels at that k-point, which may be a defect's, lie within 0.5 eV, and the levels there are smeared by 0.05 eV. A mode's diffusivity sums its couplings to the others by the heat flux, and we gave that sum's delta function a Gaussian's standard deviation of 0.35 meV, which is four spacings of the lower half of the modes. The modes have Bose–Einstein statistics, and the structure is frozen at every temperature. Anharmonicity, the long free paths of sound waves, any electrons' heat and a film's interfaces are left out.", "known_error": "It usually reads low, and it failed its check on changes. For about 35 chalcogenide glasses and films at room temperature, it gave a median of about 0.75 of the measured value, and 0.6 to 1.15 for eight in ten. Most bulk selenides read about 0.7, as did Ge₂Sb₂Te₅, the best-measured film, while one laboratory's films and two Te-rich glasses mostly read high. It followed the changes among bulk Ge–Ga–Se glasses, but among like tellurides it did worse than assuming none. Other temperatures are unchecked, and many such glasses soften or crystallise below 600 K.", "cautions": ["Some of these results are doubtful; see the notes after them."], "at_300_k_w_per_m_k": 0.192, "along_x_y_and_z_at_300_k_w_per_m_k": [0.163, 0.226, 0.188], "by_temperature_w_per_m_k": {"100 K": 0.177, "150 K": 0.186, "200 K": 0.19, "250 K": 0.191, "300 K": 0.192, "400 K": 0.193, "500 K": 0.194, "600 K": 0.194}, "notes_on_the_results": {"cautions": ["In this cell, some interpolated modes away from Γ are imaginary, and are left out.", "In this cell, halving or doubling the Gaussian changes the value at 300 K by 17%.", "In this cell, halving or doubling the Gaussian changes the value at 100 K by 19%."]}}, "run_times": ["r²SCAN+rVV10 relaxation, perturbation theory and Allen–Feldman sums in our DFT code (100 atoms): 920 s on 16 vCPUs (AMD EPYC)."]}